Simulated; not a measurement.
{"formula": "Y2C3", "space_group": "I-43d", "property": "dilute substitutional solute", "of": {"solute": "Zr", "on_the_site_of": "Y"}, "method": {"name": "r²SCAN supercell, relaxed in a fixed cell and corrected for its strain", "program": "dft", "known_error": "In pure non-magnetic metals, plain r²SCAN missed 22 measured heats of solution by 0.13 eV on average and up to 0.5, 32 changes of volume by 0.6 Å³ and up to 3.8, with transition metals' the worst, and 18 bindings with a vacancy by 0.07 eV and up to 0.2, and all three heats at saturation were 0.3 to 0.7 eV too high; no compound was checked."}, "notes": ["One atom of Zr took the place of one of Y in a supercell of 80 atoms that repeats every 11.7 Å, and the atoms were relaxed in the fixed cell."], "structure": {"cell": {"a": 8.243}, "sites": [["Y", "16c", 0.0501, 0.0501, 0.0501], ["C", "24d", 0.2944, 0, 0.25]], "relaxed_in": "r²SCAN", "starting_structure": "a calculated one from the Materials Project"}, "values": {"replaces": "Y", "heat_of_solution_from_its_element_eV": -0.63, "chemical_potential_of_the_replaced_atom_for_that_heat_from_its_element_eV": -0.68, "heat_of_solution_at_saturation_eV": 1.06, "change_of_volume_Å3_per_solute_atom": -5.8, "strongest_binding_with_a_neighbouring_vacancy_that_is_not_rare_at_that_chemical_potential_eV": 0.27, "that_vacancy_is_of": "C"}, "ground_state": {"method": "r²SCAN", "program": "dft", "energy_above_hull_meV_per_atom": 70, "magnetic_order": "none"}, "notes_on_the_results": {"notes": ["Its heat of solution on Y is −0.63 eV, counted from ω-Zr (space group P6/mmm, lower in r²SCAN than its usual form), so dissolving it gives off heat. By these energies the host lies above a mixture of other phases, and so can't grow in equilibrium. The conditions that those would set stand in for its growth, with a chemical potential, counted from the element at 0 K, of −0.68 eV for Y. At saturation the heat on Y is 1.06 eV, with chemical potentials, counted from the elements at 0 K, of −1.69 eV for Zr and −0.68 eV for Y, in equilibrium with solid Y₃C₄ from the Materials Project, solid Y₄C₇ from the Materials Project and solid ZrC from the Materials Project. The higher the heat at saturation, the less dissolves there. The other elements' sites weren't calculated, and may be cheaper. The host lies 70 meV per atom above its competing phases of other formulas, and is taken as level with them for the chemical potentials, which is a convention: setting them by the host and some of those phases could move a heat by many times that much.", "Relaxing moves the nearest atoms: 9 C by 0.01 to 0.22 Å inwards. The Zr ends 0.10 Å off the site, and as nearest neighbours has 9 C at 2.35 to 2.67 Å. By the cell's stress and the host's bulk modulus, each atom of Zr would shrink the crystal by 5.8 Å³, or 41% of a mean atom's volume. The solute is set against the supercell relaxed without it, which lies 0.19 eV under the undistorted crystal. The Zr has next to no moment.", "Its binding energy with a vacancy of C at 2.82 Å is 0.27 eV, so they attract. There the Zr, which is on Y, moves 0.30 Å towards the empty site. With other neighbours it is 0.19 eV for C at 2.51 Å, 0.07 eV for C at 2.63 Å, 0.01 eV for Y at 3.57 Å and −0.01 eV for Y at 3.76 Å, and no more for the rest. Each is counted from the solute and the vacancy in cells of their own, with every cell corrected for its strain. A lone vacancy takes 0.36 eV on C and 2.25 eV on Y, in the growth for which the heat of solution is given. A kind that takes over 0.3 eV more than the cheapest is rare, and its binding doesn't count. Each cell is also set against the host as that relaxes once the cell's defects are undone. Against the undistorted host, the binding of 0.27 eV would be 0.21 eV.", "No site between the atoms was calculated. Each cell was relaxed again after the Zr, or a lone vacancy's neighbour, had been pushed 0.3 Å off its place, so that no symmetry could hold it. That relaxation gained 0.04 eV for the pair with a vacancy of Y at 3.57 Å, but a later run or check failed there, so the results above leave that out. A lower form may still have been missed. Zero-point motion and the entropy of vibrations are left out."]}, "run_times": {"this_property": ["Choice of a supercell: 3 s on 16 vCPUs (AMD EPYC).", "r²SCAN single point (20 atoms, 500 k-points): 27 s on 4 vCPUs (AMD EPYC).", "r²SCAN single point, 4 runs (5×5×5 k-mesh): from 86 s (79 atoms) to 2.8 min (80 atoms) on 16 vCPUs (AMD EPYC), summing to 8.0 min.", "r²SCAN single point, 2 runs (20 atoms, 500 k-points): 39 to 48 s each on 4 vCPUs (Intel Xeon).", "r²SCAN single point, 30 runs: from 30 s (80 atoms, 16 k-points, spin-polarised) to 3.6 min (80 atoms, 5×5×5 k-mesh) on 16 vCPUs (AMD EPYC), summing to 65 min.", "r²SCAN relaxation in a fixed cell, 30 runs (16 k-points): from 29 s (80 atoms, 6 steps) to 2.6 min (79 atoms, 18 steps) on 16 vCPUs (AMD EPYC), summing to 39 min.", "r²SCAN relaxation in a fixed cell, 4 runs (16 k-points): from 34 s (80 atoms, 6 steps) to 96 s (79 atoms, 11 steps) on 16 vCPUs (AMD EPYC), summing to 4.0 min.", "Together these used 31 vCPU-hours.", "Its runs, timed or not, include those on the perfect crystal, but not any shared ones behind its elements' energies and its competing phases."]}}